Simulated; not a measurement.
{"series": "surface segregation, as the cover changes (dopant: Bi; crystal: Si; face: (001)-2×1; strain: strained by −1.5% in its plane)", "what_changes": "the cover", "about": "These values are gathered from the members' own records, and the series may have further members that aren't given here. A pair of members is compared in the methods that have both. The methods disagree on it if two put it in opposite orders, each by more than any stated margin, and it's otherwise too close to tell if one is within that margin. Signs are counted likewise. A percentage is null where the mean size is within the margin. Agreement between methods doesn't show that they're right.", "quantities": [{"quantity": "the segregation energy from a deep layer to the lowest site in the outermost layer of the atoms that it replaces, with any cover left in place, in eV", "methods_and_checks": ["Plane-wave PAW DFT on slabs in the DFT code, with no zero-point terms. The structures were relaxed with r²SCAN+rVV10, and any other method is a single point on those. This sort of step missed our check against measurements. Against 6 measured segregation enthalpies on Si(001) and Ge(001), r²SCAN+rVV10 was off by 0.29 eV on average (53% of their mean size), and too low in 4. On the same structures the error was 0.30 eV (53%) in HSE06-D3(BJ), 0.26 eV (47%) in rev-vdW-DF2, 0.28 eV (51%) in RPBE. Of 9 differences over 0.3 eV between those cases, r²SCAN+rVV10 had the right sign in 8, and was off by 0.39 eV (72%) on average. The references are all one laboratory's, from growth that may not have reached equilibrium, and no compound was checked. RPBE has no dispersion term, so can put a state that dispersion binds, as it does a large adsorbed molecule, far too high. The methods' agreement is therefore also counted without it. "], "members": [{"member": "H", "note": "Its own record lists a doubt. The program warned of one of its states in HSE06-D3(BJ).", "r²SCAN+rVV10": -0.29, "HSE06-D3(BJ)": -0.25, "rev-vdW-DF2": -0.29, "RPBE": -0.24}, {"member": "none", "note": "Its own record lists a doubt. On a finer k-mesh, r²SCAN+rVV10 gives -2.32 eV. Its deep reference's carrier lies at the surface, so the value depends on that depth. The program warned of one of its states in HSE06-D3(BJ).", "r²SCAN+rVV10": -2.4, "HSE06-D3(BJ)": -2.26, "rev-vdW-DF2": -2.23, "RPBE": -2.32}], "agreement": {"margin": 0.03, "all methods but RPBE": {"on_each_member's_sign": {"agree": 2, "disagree": 0}, "on_each_pair's_order": {"agree": 1, "disagree": 0}}, "all methods": {"on_each_member's_sign": {"agree": 2, "disagree": 0}, "on_each_pair's_order": {"agree": 1, "disagree": 0}}, "HSE06-D3(BJ) against r²SCAN+rVV10": {"on_each_member's_sign": {"agree": 2, "disagree": 0}, "on_each_pair's_order": {"agree": 1, "disagree": 0}, "mean_difference": 0.09, "mean_absolute_difference_as_percent_of_the_mean_size": 6.7, "mean_absolute_difference_in_changes_between_members_as_percent_of_their_mean_size": 4.7}, "rev-vdW-DF2 against r²SCAN+rVV10": {"on_each_member's_sign": {"agree": 2, "disagree": 0}, "on_each_pair's_order": {"agree": 1, "disagree": 0}, "mean_difference": 0.085, "mean_absolute_difference_as_percent_of_the_mean_size": 6.3, "mean_absolute_difference_in_changes_between_members_as_percent_of_their_mean_size": 8.1}, "RPBE against r²SCAN+rVV10": {"on_each_member's_sign": {"agree": 2, "disagree": 0}, "on_each_pair's_order": {"agree": 1, "disagree": 0}, "mean_difference": 0.065, "mean_absolute_difference_as_percent_of_the_mean_size": 4.8, "mean_absolute_difference_in_changes_between_members_as_percent_of_their_mean_size": 1.4}}}, {"quantity": "the segregation energy from a deep layer to the lowest site in the second outermost layer of the atoms that it replaces, with any cover left in place, in eV", "methods_and_checks": ["Plane-wave PAW DFT on slabs in the DFT code, with no zero-point terms. The structures were relaxed with r²SCAN+rVV10, and any other method is a single point on those. This sort of step missed our check against measurements. Against 6 measured segregation enthalpies on Si(001) and Ge(001), r²SCAN+rVV10 was off by 0.29 eV on average (53% of their mean size), and too low in 4. On the same structures the error was 0.30 eV (53%) in HSE06-D3(BJ), 0.26 eV (47%) in rev-vdW-DF2, 0.28 eV (51%) in RPBE. Of 9 differences over 0.3 eV between those cases, r²SCAN+rVV10 had the right sign in 8, and was off by 0.39 eV (72%) on average. The references are all one laboratory's, from growth that may not have reached equilibrium, and no compound was checked. RPBE has no dispersion term, so can put a state that dispersion binds, as it does a large adsorbed molecule, far too high. The methods' agreement is therefore also counted without it. "], "members": [{"member": "H", "note": "Its own record lists a doubt. The program warned of one of its states in HSE06-D3(BJ).", "r²SCAN+rVV10": -0.23, "HSE06-D3(BJ)": -0.15, "rev-vdW-DF2": -0.23, "RPBE": -0.22}, {"member": "none", "note": "Its own record lists a doubt. On a finer k-mesh, r²SCAN+rVV10 gives -0.64 eV. Its deep reference's carrier lies at the surface, so the value depends on that depth. The program warned of one of its states in HSE06-D3(BJ).", "r²SCAN+rVV10": -0.72, "HSE06-D3(BJ)": -0.67, "rev-vdW-DF2": -0.68, "RPBE": -0.72}], "agreement": {"margin": 0.03, "all methods but RPBE": {"on_each_member's_sign": {"agree": 2, "disagree": 0}, "on_each_pair's_order": {"agree": 1, "disagree": 0}}, "all methods": {"on_each_member's_sign": {"agree": 2, "disagree": 0}, "on_each_pair's_order": {"agree": 1, "disagree": 0}}, "HSE06-D3(BJ) against r²SCAN+rVV10": {"on_each_member's_sign": {"agree": 2, "disagree": 0}, "on_each_pair's_order": {"agree": 1, "disagree": 0}, "mean_difference": 0.065, "mean_absolute_difference_as_percent_of_the_mean_size": 13.7, "mean_absolute_difference_in_changes_between_members_as_percent_of_their_mean_size": 6.1}, "rev-vdW-DF2 against r²SCAN+rVV10": {"on_each_member's_sign": {"agree": 2, "disagree": 0}, "on_each_pair's_order": {"agree": 1, "disagree": 0}, "mean_difference": 0.02, "mean_absolute_difference_as_percent_of_the_mean_size": 4.2, "mean_absolute_difference_in_changes_between_members_as_percent_of_their_mean_size": 8.2}, "RPBE against r²SCAN+rVV10": {"on_each_member's_sign": {"agree": 2, "disagree": 0}, "on_each_pair's_order": {"agree": 1, "disagree": 0}, "mean_difference": 0.005, "mean_absolute_difference_as_percent_of_the_mean_size": 1.1, "mean_absolute_difference_in_changes_between_members_as_percent_of_their_mean_size": 2.0}}}]}